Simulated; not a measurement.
{"subject": "Diffusion of Na along the Σ5 (210)[001] symmetric tilt boundary of Ir (fcc)", "series": ["Solutes and the host's own atoms diffusing along the Σ5 (210)[001] symmetric tilt boundary of Ir (fcc), in which the moving element changes", "Diffusion of Na along grain boundaries of Ir (fcc), in which the boundary changes", "Diffusion of Na along the Σ5 (210)[001] symmetric tilt boundary of metals, in which the host changes"], "method": "Plane-wave PAW r²SCAN, at a cutoff of 570 eV, with no spin–orbit coupling, zero-point energy, tunnelling or entropy. The periodic cell has 150 sites and one defect, 8.6 Å from its images. Its size is fixed, as are the atoms at its second boundary, 13.3 Å away. The perfect crystal's cell has 108 sites, and meshes that are about as dense. A learned potential proposed the defect's forms and the hops between them, some of several atoms at once, within about 4.5 Å of the boundary. An optimiser of ours then relaxed on r²SCAN's forces the forms that might be lowest, and the forms and saddles of the lowest routes, aiming at 0.03 eV/Å, on 5 k-points and with a Gaussian smearing of 0.25 eV. Those runs had no spin. It passed by those of the host's hops that the potential, corrected by the case's DFT results, put about 0.3 eV or more under their route's top. Hops in which atoms pass from site to site in a ring round the cell were left out. Each relaxed hop was traced from end to end, in steps that move no atom by more than about 1 Å, so a short one may have no points but its ends and its top. No frequencies were calculated. Each energy is a single point on 25 k-points, with a search for lower electronic states, extrapolated from a smearing of 0.15 eV. There the program solves a few k-points and interpolates to the rest, and the search's trials take a coarser mesh. The other methods are such single points on r²SCAN's deciding structures, on 25 k-points, scaled to their own volume of Ir: PBEsol (330 eV, lengths × 0.9959) and RPBE (330 eV, lengths × 1.011). Lengths, charges and moments are r²SCAN's. A route is a chain of hops that carries Na on without end, at least partly along the named direction, and its migration barrier is its highest point over that defect's lowest form. A guest and its vacancy or extra atom travel together, within about half the cell's width, so routes on which they part are left out. Each activation energy counts from the lowest state in its own cell, so where the boundary binds the mover it can have a higher one than the crystal and still carry more. An activation energy adds the cost of forming that defect from the lowest state of Na in the same cell, with the host's atoms taken from or given to the perfect crystal.", "known_errors": "In random cases without a gap, a second search, twice as hard and on another potential, changed the easiest direction's value by 0.03 eV on average (2% of the mean value), and by over 0.1 eV in 4 of 32, and the other direction's by 0.02 eV on average (1% of the mean value), and by over 0.1 eV in 3 of 32. In tests, mostly of metals' grain boundaries, a new search in a cell of about twice the area changed the easiest direction's value by 0.15 eV on average (8% of the mean value), and by over 0.1 eV in 7 of 12, and the other direction's by 0.13 eV on average (6% of the mean value), and by over 0.1 eV in 3 of 11. One ordered boundary or interface at 0 K isn't a real one, which is more disordered and has many routes.", "lab_check": "This sort missed its lab check, of activation energies in metals. Differences between guests in one metal were off by 0.41 eV, or 148% of their measured size. Differences between metals' self-diffusion were off by 0.50 eV, or 54% of their measured size. Most guests' measurements are of the triple product, which includes segregation, and were compared with the route's top over the guest in the perfect crystal. The median of three of our higher-energy boundaries stood for a polycrystal. Each was taken in its easiest direction, though a real polycrystal needs the harder ones too.", "clean_boundary": {"method": "r²SCAN", "crystal": "fcc", "sigma": 5, "disorientation_deg": 36.87, "energy_J_m2": 1.634, "excess_volume_A": 0.4, "work_of_separation_J_m2": 5.07, "roomiest_hole_radius_A": 2.25, "roomiest_hole_radius_in_the_bulk_A": 1.92, "repeat_in_coincidence_cells": 1, "found_by": "A search of 5,099 trials on interatomic potentials, ranked by the learned PET-MAD, varied the grains' slide, the boundary's number of atoms and its repeat, at the crystal's composition. r²SCAN relaxed the lowest candidates, and this is the lowest of those that ended soundly, or the simplest that ties with it."}, "in_the_perfect_crystal": [{"defect": "Na on a site", "searched": {"PET-MAD": {"starts": 5, "forms": 1}, "r²SCAN": {"forms": 1}}, "forms": [{"form": "A", "Na": {"neighbours_A": {"Ir": [2.74, 2.74, 2.74, 2.74, 2.74, 2.74, 2.74, 2.74, 2.74, 2.74, 2.74, 2.74]}, "next_atom_beyond_those_A": 3.82, "Voronoi_volume_A3": 14.6, "from_the_nearest_Ir_site_A": 0.0, "Bader_charge_e": 0.76}, "over_the_lowest_form_eV": {"r²SCAN": 0.0}}], "lowest_form_over_the_lowest_state_of_Na_here_eV": {"r²SCAN": 0.0, "PBEsol": 0.0, "RPBE": 0.0}}, {"defect": "Na in place of Ir, with one Ir vacancy", "searched": {"PET-MAD": {"starts": 20, "forms": 4, "paths": 8}, "r²SCAN": {"forms": 3, "paths": 2}}, "forms": [{"form": "A", "Na": {"neighbours_A": {"Ir": [2.73, 2.73, 2.73, 2.73, 2.75, 2.75, 2.76, 2.76, 2.76, 2.76, 2.79, 2.8]}, "next_atom_beyond_those_A": 3.78, "Voronoi_volume_A3": 14.8, "from_the_nearest_Ir_site_A": 0.04, "Bader_charge_e": 0.76}, "emptiest_Ir_site_before_it_was_emptied": {"neighbours_A": {"Ir": [2.72, 2.72, 2.72, 2.72, 2.72, 2.72, 2.72, 2.72, 2.72, 2.72, 2.72, 2.72]}, "next_atom_beyond_those_A": 3.84, "Voronoi_volume_A3": 14.2}, "nearest_atom_to_that_site_now_A": 2.61, "Na_to_that_A": 5.4, "over_the_lowest_form_eV": {"r²SCAN": 0.0}}, {"form": "B", "Na": {"neighbours_A": {"Ir": [2.68, 2.68, 2.68, 2.68, 2.74, 2.74, 2.85, 2.85, 2.85, 2.85, 2.94]}, "next_atom_beyond_those_A": 3.61, "Voronoi_volume_A3": 16.5, "from_the_nearest_Ir_site_A": 0.24, "Bader_charge_e": 0.77}, "emptiest_Ir_site_before_it_was_emptied": {"neighbours_A": {"Ir": [2.72, 2.72, 2.72, 2.72, 2.72, 2.72, 2.72, 2.72, 2.72, 2.72, 2.72, 2.72]}, "next_atom_beyond_those_A": 3.84, "Voronoi_volume_A3": 14.2}, "nearest_atom_to_that_site_now_A": 2.48, "Na_to_that_A": 2.48, "over_the_lowest_form_eV": {"r²SCAN": 0.05}}, {"form": "C", "Na": {"neighbours_A": {"Ir": [2.74, 2.74, 2.74, 2.74, 2.75, 2.75, 2.75, 2.75, 2.75, 2.75, 2.76, 2.76]}, "next_atom_beyond_those_A": 3.81, "Voronoi_volume_A3": 14.6, "from_the_nearest_Ir_site_A": 0.01, "Bader_charge_e": 0.76}, "emptiest_Ir_site_before_it_was_emptied": {"neighbours_A": {"Ir": [2.72, 2.72, 2.72, 2.72, 2.72, 2.72, 2.72, 2.72, 2.72, 2.72, 2.72, 2.72]}, "next_atom_beyond_those_A": 3.84, "Voronoi_volume_A3": 14.2}, "nearest_atom_to_that_site_now_A": 2.65, "Na_to_that_A": 4.7, "over_the_lowest_form_eV": {"r²SCAN": 0.11}}], "lowest_form_over_the_lowest_state_of_Na_here_eV": {"r²SCAN": 1.6, "PBEsol": 1.83, "RPBE": 1.48}, "main_hops": [{"hop": 1, "between_forms": ["B", "B"], "atoms_that_move_A": [["Na", 2.24]], "Na_at_the_top": {"neighbours_A": {"Ir": [2.51, 2.51, 2.51, 2.51]}, "next_atom_beyond_those_A": 3.0, "Voronoi_volume_A3": 18.2, "Bader_charge_e": 0.77}, "top_over_its_two_ends_eV": {"r²SCAN": [0.61, 0.61]}, "top_over_the_lowest_form_eV": {"r²SCAN": 0.66}}, {"hop": 2, "between_forms": ["B", "C"], "atoms_that_move_A": [["Ir", 2.62]], "Ir_at_the_top": {"neighbours_A": {"Ir": [2.46, 2.48, 2.5, 2.52]}, "next_atom_beyond_those_A": 2.82, "Voronoi_volume_A3": 17.7, "Bader_charge_e": 0.05}, "top_over_its_two_ends_eV": {"r²SCAN": [2.48, 2.41]}, "top_over_the_lowest_form_eV": {"r²SCAN": 2.53}}], "lowest_route_in_any_direction": {"hops_in_a_repeat": 7, "repeat_A": 2.72, "highest_hop": 2, "migration_barrier_eV": {"r²SCAN": 2.53, "PBEsol": 2.63, "RPBE": 2.33}}}, {"defect": "Na as an interstitial, or on a site beside an interstitial Ir atom", "not_calculated": "The learned potential put this defect's forms, and any routes that it found, over 1 eV above another's."}], "at_the_boundary": [{"defect": "Na on a site", "searched": {"PET-MAD": {"starts": 26, "forms": 10}, "r²SCAN": {"forms": 1}}, "forms": [{"form": "A", "Na": {"height_A": 0.03, "neighbours_A": {"Ir": [2.87, 2.88, 2.88, 2.88, 2.88, 2.89, 2.89, 2.89, 2.9, 2.9, 2.92, 2.92]}, "next_atom_beyond_those_A": 3.81, "Voronoi_volume_A3": 17.8, "from_the_nearest_Ir_site_A": 0.03, "Bader_charge_e": 0.78}, "over_the_lowest_form_eV": {"r²SCAN": 0.0}}], "lowest_form_over_the_lowest_state_of_Na_here_eV": {"r²SCAN": 0.0, "PBEsol": 0.0, "RPBE": 0.0}}, {"defect": "Na in place of Ir, with one Ir vacancy", "searched": {"PET-MAD": {"starts": 224, "forms": 247, "paths": 1280}, "r²SCAN": {"forms": 22, "paths": 17, "further_tops_looked_at": 23}}, "forms": [{"form": "A", "Na": {"height_A": 0.03, "neighbours_A": {"Ir": [2.81, 2.84, 2.84]}, "next_atom_beyond_those_A": 3.19, "Voronoi_volume_A3": 21.6, "from_the_nearest_Ir_site_A": 1.2, "Bader_charge_e": 0.81}, "emptiest_Ir_site_before_it_was_emptied": {"height_A": 1.17, "neighbours_A": {"Ir": [2.41, 2.62, 2.62, 2.62, 2.64, 2.69, 2.69, 2.83, 2.85, 2.85]}, "next_atom_beyond_those_A": 3.68, "Voronoi_volume_A3": 14.9}, "nearest_atom_to_that_site_now_A": 1.21, "Na_to_that_A": 1.21, "over_the_lowest_form_eV": {"r²SCAN": 0.0}}, {"form": "B", "Na": {"height_A": 0.11, "neighbours_A": {"Ir": [2.8, 2.83, 2.85, 2.86, 2.86, 2.89, 2.9, 2.97, 3.05, 3.06, 3.08]}, "next_atom_beyond_those_A": 3.69, "Voronoi_volume_A3": 20.0, "from_the_nearest_Ir_site_A": 0.23, "Bader_charge_e": 0.79}, "emptiest_Ir_site_before_it_was_emptied": {"height_A": 1.84, "neighbours_A": {"Ir": [2.62, 2.69, 2.69, 2.74, 2.74, 2.74, 2.75, 2.77, 2.77, 2.8, 2.8]}, "next_atom_beyond_those_A": 3.74, "Voronoi_volume_A3": 15.5}, "nearest_atom_to_that_site_now_A": 2.57, "Na_to_that_A": 2.57, "over_the_lowest_form_eV": {"r²SCAN": 1.08}}, {"form": "C", "Na": {"height_A": 1.02, "neighbours_A": {"Ir": [2.63, 2.72, 2.79, 2.92, 2.96, 3.01, 3.13, 3.14, 3.2, 3.21]}, "next_atom_beyond_those_A": 3.35, "Voronoi_volume_A3": 20.7, "from_the_nearest_Ir_site_A": 0.89, "Bader_charge_e": 0.8}, "emptiest_Ir_site_before_it_was_emptied": {"height_A": 0.02, "neighbours_A": {"Ir": [2.8, 2.8, 2.8, 2.8, 2.81, 2.83, 2.85, 2.85, 2.87, 2.87, 2.92, 2.94]}, "next_atom_beyond_those_A": 3.84, "Voronoi_volume_A3": 16.9}, "nearest_atom_to_that_site_now_A": 2.05, "Na_to_that_A": 2.05, "over_the_lowest_form_eV": {"r²SCAN": 1.11}}, {"form": "D", "Na": {"height_A": 1.42, "neighbours_A": {"Ir": [2.71, 2.72, 2.75, 2.75, 2.76, 2.81, 2.91, 2.92, 2.96, 3.01, 3.14, 3.3]}, "next_atom_beyond_those_A": 3.59, "Voronoi_volume_A3": 17.1, "from_the_nearest_Ir_site_A": 0.43, "Bader_charge_e": 0.78}, "emptiest_Ir_site_before_it_was_emptied": {"height_A": 1.23, "neighbours_A": {"Ir": [2.41, 2.62, 2.62, 2.63, 2.64, 2.69, 2.69, 2.81, 2.87, 2.87]}, "next_atom_beyond_those_A": 3.68, "Voronoi_volume_A3": 15.0}, "nearest_atom_to_that_site_now_A": 2.16, "Na_to_that_A": 3.67, "over_the_lowest_form_eV": {"r²SCAN": 1.46}}, {"form": "E", "Na": {"height_A": 1.34, "neighbours_A": {"Ir": [2.69, 2.69, 2.75, 2.77, 2.77, 2.87, 2.94, 2.94, 3.06, 3.06, 3.21]}, "next_atom_beyond_those_A": 3.55, "Voronoi_volume_A3": 18.0, "from_the_nearest_Ir_site_A": 0.5, "Bader_charge_e": 0.78}, "emptiest_Ir_site_before_it_was_emptied": {"height_A": 1.9, "neighbours_A": {"Ir": [2.63, 2.69, 2.69, 2.73, 2.74, 2.74, 2.75, 2.77, 2.77, 2.8, 2.8]}, "next_atom_beyond_those_A": 3.74, "Voronoi_volume_A3": 15.5}, "nearest_atom_to_that_site_now_A": 2.41, "Na_to_that_A": 3.24, "over_the_lowest_form_eV": {"r²SCAN": 1.91}}, {"form": "F", "Na": {"height_A": 1.17, "neighbours_A": {"Ir": [2.43, 2.67, 2.69, 2.7, 2.73, 2.74, 2.8, 2.84, 2.98, 3.0]}, "next_atom_beyond_those_A": 3.68, "Voronoi_volume_A3": 16.2, "from_the_nearest_Ir_site_A": 0.14, "Bader_charge_e": 0.75}, "emptiest_Ir_site_before_it_was_emptied": {"height_A": 1.84, "neighbours_A": {"Ir": [2.62, 2.69, 2.69, 2.74, 2.74, 2.74, 2.75, 2.77, 2.77, 2.8, 2.8]}, "next_atom_beyond_those_A": 3.74, "Voronoi_volume_A3": 15.5}, "nearest_atom_to_that_site_now_A": 2.51, "Na_to_that_A": 3.92, "over_the_lowest_form_eV": {"r²SCAN": 2.53}}, {"form": "G", "Na": {"height_A": 1.2, "neighbours_A": {"Ir": [2.42, 2.64, 2.66, 2.67, 2.72, 2.73, 2.76, 2.77, 2.94, 2.97, 3.22]}, "next_atom_beyond_those_A": 3.68, "Voronoi_volume_A3": 15.4, "from_the_nearest_Ir_site_A": 0.13, "Bader_charge_e": 0.75}, "emptiest_Ir_site_before_it_was_emptied": {"height_A": 1.17, "neighbours_A": {"Ir": [2.41, 2.62, 2.62, 2.62, 2.64, 2.69, 2.69, 2.83, 2.85, 2.85]}, "next_atom_beyond_those_A": 3.68, "Voronoi_volume_A3": 14.9}, "nearest_atom_to_that_site_now_A": 2.05, "Na_to_that_A": 4.52, "host_atoms_well_off_their_sites": 1, "over_the_lowest_form_eV": {"r²SCAN": 2.55}}], "lowest_form_over_the_lowest_state_of_Na_here_eV": {"r²SCAN": 0.45, "PBEsol": 0.46, "RPBE": 0.31}, "main_hops": [{"hop": 1, "between_forms": ["B", "C"], "atoms_that_move_A": [["Na", 1.83]], "Na_at_the_top": {"height_A": 0.53, "neighbours_A": {"Ir": [2.62, 2.65, 2.78, 2.8, 2.88, 2.97, 3.11, 3.18]}, "next_atom_beyond_those_A": 3.39, "Voronoi_volume_A3": 21.4, "Bader_charge_e": 0.8}, "top_over_its_two_ends_eV": {"r²SCAN": [0.2, 0.16]}, "top_over_the_lowest_form_eV": {"r²SCAN": 1.27}}, {"hop": 2, "between_forms": ["one that isn't listed", "one that isn't listed"], "atoms_that_move_A": [["Ir", 2.31]], "Ir_at_the_top": {"height_A": 1.85, "neighbours_A": {"Ir": [2.48, 2.52, 2.57, 2.59, 2.61]}, "next_atom_beyond_those_A": 2.94, "Voronoi_volume_A3": 17.9, "Bader_charge_e": 0.0}, "top_over_the_lowest_form_eV": {"r²SCAN": 2.39}}, {"hop": 3, "between_forms": ["one that isn't listed", "one that isn't listed"], "atoms_that_move_A": [["Ir", 1.75]], "Ir_at_the_top": {"height_A": 1.05, "neighbours_A": {"Ir": [2.42, 2.51, 2.66, 2.66, 2.85, 3.1, 3.13, 3.18, 3.19]}, "next_atom_beyond_those_A": 3.52, "Voronoi_volume_A3": 18.9, "Bader_charge_e": 0.04}, "top_over_the_lowest_form_eV": {"r²SCAN": 2.43}}, {"hop": 4, "between_forms": ["one that isn't listed", "one that isn't listed"], "atoms_that_move_A": [["Ir", 2.34]], "Ir_at_the_top": {"height_A": 1.82, "neighbours_A": {"Ir": [2.46, 2.5, 2.55, 2.58, 2.62]}, "next_atom_beyond_those_A": 3.02, "Voronoi_volume_A3": 17.6, "Bader_charge_e": 0.04}, "top_over_the_lowest_form_eV": {"r²SCAN": 2.46}}, {"hop": 5, "between_forms": ["D", "E"], "atoms_that_move_A": [["Ir", 2.65]], "Ir_at_the_top": {"height_A": 1.12, "neighbours_A": {"Ir": [2.48, 2.56, 2.62, 2.66, 2.72, 2.78], "Na": [2.94]}, "next_atom_beyond_those_A": 3.16, "Voronoi_volume_A3": 17.9, "Bader_charge_e": -0.03}, "top_over_its_two_ends_eV": {"r²SCAN": [1.04, 0.59]}, "top_over_the_lowest_form_eV": {"r²SCAN": 2.5}}, {"hop": 6, "between_forms": ["A", "F"], "atoms_that_move_A": [["Ir", 2.71], ["Na", 1.14]], "Na_at_the_top": {"height_A": 1.01, "neighbours_A": {"Ir": [2.44, 2.65, 2.74, 2.75, 2.82, 2.82, 2.83, 2.92, 2.94, 2.98]}, "next_atom_beyond_those_A": 3.66, "Voronoi_volume_A3": 16.8, "Bader_charge_e": 0.76}, "top_over_its_two_ends_eV": {"r²SCAN": [3.05, 0.52]}, "top_over_the_lowest_form_eV": {"r²SCAN": 3.05}}, {"hop": 7, "between_forms": ["G", "F"], "atoms_that_move_A": [["Ir", 2.11]], "Ir_at_the_top": {"height_A": 1.12, "neighbours_A": {"Ir": [2.44, 2.53, 2.59, 2.59, 2.78, 2.85]}, "next_atom_beyond_those_A": 3.15, "Voronoi_volume_A3": 18.6, "Bader_charge_e": 0.03}, "top_over_its_two_ends_eV": {"r²SCAN": [0.76, 0.77]}, "top_over_the_lowest_form_eV": {"r²SCAN": 3.3}}], "lowest_route_along_[001]": {"hops_in_a_repeat": 18, "repeat_A": {"[001]": 3.85, "[1-20]": 0.0}, "highest_hop": 5, "migration_barrier_eV": {"r²SCAN": 2.5, "PBEsol": 2.67, "RPBE": 2.49}}, "lowest_route_along_[1-20]": {"hops_in_a_repeat": 14, "repeat_A": {"[001]": 1.92, "[1-20]": 4.3}, "highest_hop": 7, "migration_barrier_eV": {"r²SCAN": 3.3, "PBEsol": 3.4, "RPBE": 3.24}}}, {"defect": "Na as an interstitial, or on a site beside an interstitial Ir atom", "searched": {"PET-MAD": {"starts": 152, "forms": 50, "paths": 1466}, "r²SCAN": {"forms": 12, "paths": 9, "further_tops_looked_at": 12}}, "forms": [{"form": "A", "Na": {"height_A": 0.03, "neighbours_A": {"Ir": [2.78, 2.79, 2.81, 2.9, 2.9, 2.92, 2.93, 2.94, 2.94, 2.98, 3.03, 3.04, 3.04]}, "next_atom_beyond_those_A": 3.73, "Voronoi_volume_A3": 17.8, "from_the_nearest_Ir_site_A": 0.12, "Bader_charge_e": 0.79}, "Ir_atom_farthest_off_a_site": {"height_A": 0.07, "neighbours_A": {"Ir": [2.38, 2.4, 2.53, 2.54, 2.54, 2.55, 2.6, 2.75], "Na": [2.78]}, "next_atom_beyond_those_A": 3.13, "Voronoi_volume_A3": 13.1, "from_the_nearest_Ir_site_A": 2.11}, "Na_to_that_A": 2.78, "host_atoms_well_off_their_sites": 1, "over_the_lowest_form_eV": {"r²SCAN": 0.0}}, {"form": "B", "Na": {"height_A": 0.04, "neighbours_A": {"Ir": [2.38, 2.38, 2.52, 2.52, 2.52, 2.52, 2.63, 2.77, 2.77]}, "next_atom_beyond_those_A": 3.14, "Voronoi_volume_A3": 13.0, "from_the_nearest_Ir_site_A": 2.13, "Bader_charge_e": 0.72}, "over_the_lowest_form_eV": {"r²SCAN": 1.03}}, {"form": "C", "Na": {"height_A": 1.2, "neighbours_A": {"Ir": [2.5, 2.52, 2.56, 2.59, 2.74, 2.76, 2.83, 2.88, 2.92, 3.1]}, "next_atom_beyond_those_A": 3.23, "Voronoi_volume_A3": 15.6, "from_the_nearest_Ir_site_A": 0.38, "Bader_charge_e": 0.75}, "Ir_atom_farthest_off_a_site": {"height_A": 0.17, "neighbours_A": {"Ir": [2.35, 2.45, 2.53, 2.54, 2.57, 2.58, 2.8, 2.82, 2.96], "Na": [2.56]}, "next_atom_beyond_those_A": 3.4, "Voronoi_volume_A3": 13.2, "from_the_nearest_Ir_site_A": 2.05}, "Na_to_that_A": 2.56, "host_atoms_well_off_their_sites": 1, "over_the_lowest_form_eV": {"r²SCAN": 1.05}}, {"form": "D", "Na": {"height_A": 1.18, "neighbours_A": {"Ir": [2.46, 2.72, 2.73, 2.73, 2.74, 2.77, 2.79, 2.85, 2.96, 2.98]}, "next_atom_beyond_those_A": 3.34, "Voronoi_volume_A3": 16.5, "from_the_nearest_Ir_site_A": 0.11, "Bader_charge_e": 0.76}, "Ir_atom_farthest_off_a_site": {"height_A": 0.06, "neighbours_A": {"Ir": [2.34, 2.36, 2.38, 2.58, 2.58, 2.7, 2.85, 2.89]}, "next_atom_beyond_those_A": 3.34, "Voronoi_volume_A3": 14.6, "from_the_nearest_Ir_site_A": 1.48}, "Na_to_that_A": 3.34, "host_atoms_well_off_their_sites": 2, "over_the_lowest_form_eV": {"r²SCAN": 2.11}}], "lowest_form_over_the_lowest_state_of_Na_here_eV": {"r²SCAN": 1.64, "PBEsol": 1.65, "RPBE": 1.46}, "main_hops": [{"hop": 1, "between_forms": ["B", "C"], "atoms_that_move_A": [["Ir", 2.17], ["Na", 2.04]], "Na_at_the_top": {"height_A": 0.41, "neighbours_A": {"Ir": [2.39, 2.48, 2.55, 2.61, 2.62, 2.67, 2.73, 2.83, 2.86]}, "next_atom_beyond_those_A": 3.15, "Voronoi_volume_A3": 14.5, "Bader_charge_e": 0.74}, "top_over_its_two_ends_eV": {"r²SCAN": [1.06, 1.03]}, "top_over_the_lowest_form_eV": {"r²SCAN": 2.08}}, {"hop": 2, "between_forms": ["D", "C"], "atoms_that_move_A": [["Ir", 1.59], ["Ir", 0.85]], "Ir_at_the_top": {"height_A": 0.04, "neighbours_A": {"Ir": [2.34, 2.37, 2.54, 2.57, 2.66, 2.71, 2.73], "Na": [2.77]}, "next_atom_beyond_those_A": 2.98, "Voronoi_volume_A3": 13.9, "Bader_charge_e": -0.13}, "top_over_its_two_ends_eV": {"r²SCAN": [0.23, 1.28]}, "top_over_the_lowest_form_eV": {"r²SCAN": 2.33}}, {"hop": 3, "between_forms": ["A", "B"], "atoms_that_move_A": [["Ir", 2.55], ["Na", 2.37]], "Na_at_the_top": {"height_A": 0.03, "neighbours_A": {"Ir": [2.4, 2.43, 2.43, 2.61, 2.61, 2.84, 2.85, 3.01, 3.01]}, "next_atom_beyond_those_A": 3.26, "Voronoi_volume_A3": 15.6, "Bader_charge_e": 0.75}, "top_over_its_two_ends_eV": {"r²SCAN": [2.63, 1.6]}, "top_over_the_lowest_form_eV": {"r²SCAN": 2.63}}], "lowest_route_along_[001]": {"hops_in_a_repeat": 6, "repeat_A": {"[001]": 3.84, "[1-20]": 0.0}, "highest_hop": 2, "migration_barrier_eV": {"r²SCAN": 2.33, "PBEsol": 2.31, "RPBE": 2.23}}, "lowest_route_along_[1-20]": {"hops_in_a_repeat": 2, "repeat_A": {"[001]": 1.92, "[1-20]": 4.3}, "highest_hop": 3, "migration_barrier_eV": {"r²SCAN": 2.63, "PBEsol": 2.63, "RPBE": 2.57}}}], "result": {"in the perfect crystal": {"carried_in_r²SCAN_by": "Na in place of Ir, with one Ir vacancy", "activation_energy_eV": {"r²SCAN": 4.12, "PBEsol": 4.46, "RPBE": 3.81}}, "along [001]": {"carried_in_r²SCAN_by": "Na in place of Ir, with one Ir vacancy", "activation_energy_eV": {"r²SCAN": 2.95, "PBEsol": 3.13, "RPBE": 2.79}}, "along [1-20]": {"carried_in_r²SCAN_by": "Na in place of Ir, with one Ir vacancy", "activation_energy_eV": {"r²SCAN": 3.75, "PBEsol": 3.86, "RPBE": 3.55}}, "segregation_energy_eV_negative_if_bound": {"r²SCAN": -1.02, "PBEsol": -1.06, "RPBE": -1.11}, "easiest_top_over_the_lowest_state_in_the_perfect_crystal_eV": {"r²SCAN": 1.93, "PBEsol": 2.08, "RPBE": 1.68}, "easiest_direction_less_the_perfect_crystal_eV": {"r²SCAN": -1.18, "PBEsol": -1.33, "RPBE": -1.02}, "agreement": "The methods agree on the sign. In r²SCAN, PBEsol and RPBE the activation energy is lower along the boundary. They span 0.31 eV, or 23% of the largest.", "with_the_segregation_energy_counted": {"about": "That difference plus the segregation energy is the change in the activation energy of the flux of Na, while it's dilute and in equilibrium with the perfect crystal. A strongly bound one soon fills its sites, and then gains less.", "easiest_direction_less_the_perfect_crystal_eV": {"r²SCAN": -2.19, "PBEsol": -2.38, "RPBE": -2.13}, "agreement": "The methods agree on the sign. In r²SCAN, PBEsol and RPBE that flux has a lower activation energy along the boundary. They span 0.25 eV, or 11% of the largest."}, "log10_rates": {"about": "The common logarithm of (kT/h) exp(−E/kT), per second, with that activation energy as E. The prefactor is assumed, and entropies and correlation are left out, so it may be off by a few powers of ten.", "at_100_C": {"easiest direction": {"r²SCAN": -27.0, "PBEsol": -29.4, "RPBE": -24.8, "spread": 4.6}, "perfect crystal": {"r²SCAN": -42.8, "PBEsol": -47.3, "RPBE": -38.6, "spread": 8.7}}, "at_400_C": {"easiest direction": {"r²SCAN": -8.9, "PBEsol": -10.3, "RPBE": -7.7, "spread": 2.6}, "perfect crystal": {"r²SCAN": -17.7, "PBEsol": -20.2, "RPBE": -15.4, "spread": 4.8}}}}, "structures": {"of": "Na in place of Ir, with one Ir vacancy, at the boundary, relaxed in r²SCAN", "cell_A": [[9.6125, 4.2988, 0.0], [0.0, 8.5976, 0.0], [0.0, 0.0, 26.6006]], "boundary_at_z_A": 13.3, "symbols": "Ir Ir Ir Ir Ir Ir Ir Ir Ir Ir Ir Ir Ir Ir Ir Ir Ir Ir Ir Ir Ir Ir Ir Ir Ir Ir Ir Ir Ir Ir Ir Ir Ir Ir Ir Ir Ir Ir Ir Ir Ir Ir Ir Ir Ir Ir Ir Ir Ir Ir Ir Ir Ir Ir Ir Ir Ir Ir Ir Ir Ir Ir Ir Ir Ir Ir Ir Ir Ir Ir Ir Ir Ir Ir Ir Ir Ir Ir Ir Ir Ir Ir Ir Ir Ir Ir Ir Ir Ir Ir Ir Ir Ir Ir Ir Ir Ir Ir Ir Ir Ir Ir Ir Ir Ir Ir Ir Ir Ir Ir Ir Ir Ir Ir Ir Ir Ir Ir Ir Ir Ir Ir Ir Ir Ir Ir Ir Ir Ir Ir Ir Ir Ir Ir Ir Ir Ir Ir Ir Ir Ir Ir Ir Ir Ir Ir Ir Ir Na", "lowest_form_A": [[3.84, 0.48, 1.17], [3.84, 3.02, 1.84], [3.84, 3.0, 24.7], [3.84, 0.45, 25.37], [1.92, 2.21, 26.58], [5.77, 4.78, 1.17], [5.77, 7.32, 1.84], [5.77, 7.3, 24.7], [5.77, 4.75, 25.37], [3.84, 6.51, 26.58], [7.69, 9.08, 1.17], [7.69, 11.62, 1.84], [7.69, 11.59, 24.7], [7.69, 9.05, 25.37], [5.77, 10.81, 26.58], [9.61, 4.78, 1.17], [9.61, 7.32, 1.84], [9.61, 7.3, 24.7], [9.61, 4.75, 25.37], [7.69, 6.51, 26.58], [11.54, 9.08, 1.17], [11.54, 11.62, 1.84], [11.54, 11.59, 24.7], [11.54, 9.05, 25.37], [9.61, 10.81, 26.58], [1.92, 1.3, 2.76], [1.92, 3.86, 3.65], [3.84, 2.16, 4.46], [1.92, 0.44, 5.34], [1.92, 3.02, 6.26], [3.84, 1.31, 7.02], [3.84, 3.89, 7.95], [1.92, 2.19, 8.85], [3.84, 0.48, 9.61], [3.79, 3.02, 10.6], [1.92, 1.31, 11.41], [4.0, 1.98, 13.27], [1.92, 1.3, 15.13], [3.79, 3.01, 15.94], [3.84, 0.46, 16.93], [1.92, 2.17, 17.69], [3.84, 3.87, 18.59], [3.84, 1.29, 19.51], [1.92, 3.0, 20.28], [1.92, 0.42, 21.2], [3.84, 2.14, 22.08], [1.92, 3.83, 22.89], [1.92, 1.27, 23.78], [3.84, 5.6, 2.76], [3.84, 8.16, 3.65], [5.77, 6.46, 4.46], [3.85, 4.73, 5.35], [3.85, 7.31, 6.24], [5.78, 5.61, 7.04], [5.77, 8.19, 7.92], [3.84, 6.46, 8.81], [5.76, 4.75, 9.6], [5.78, 7.33, 10.48], [3.88, 5.61, 11.4], [3.88, 8.16, 12.05], [5.78, 6.39, 13.27], [3.88, 8.14, 14.48], [3.88, 5.6, 15.14], [5.77, 7.31, 16.06], [5.76, 4.73, 16.93], [3.84, 6.44, 17.73], [5.77, 8.17, 18.62], [5.78, 5.59, 19.5], [3.85, 7.29, 20.29], [3.85, 4.71, 21.19], [5.77, 6.43, 22.08], [3.85, 8.13, 22.89], [3.84, 5.57, 23.78], [5.77, 9.9, 2.75], [5.77, 12.46, 3.65], [7.69, 10.76, 4.46], [5.76, 9.03, 5.34], [5.76, 11.62, 6.24], [7.68, 9.91, 7.04], [7.69, 12.49, 7.92], [5.76, 10.77, 8.79], [7.69, 9.05, 9.6], [7.68, 11.63, 10.48], [5.79, 9.9, 11.39], [5.76, 12.44, 12.06], [7.68, 10.69, 13.27], [5.76, 12.42, 14.47], [5.79, 9.89, 15.16], [7.68, 11.61, 16.06], [7.7, 9.03, 16.93], [5.76, 10.75, 17.75], [7.69, 12.47, 18.62], [7.68, 9.89, 19.5], [5.76, 11.6, 20.3], [5.76, 9.01, 21.2], [7.69, 10.73, 22.08], [5.77, 12.44, 22.89], [5.77, 9.88, 23.79], [7.69, 5.6, 2.75], [7.69, 8.16, 3.65], [9.61, 6.46, 4.46], [7.69, 4.73, 5.34], [7.7, 7.32, 6.24], [9.62, 5.61, 7.02], [9.62, 8.19, 7.95], [7.7, 6.47, 8.79], [9.62, 4.77, 9.61], [9.66, 7.32, 10.6], [7.67, 5.6, 11.39], [7.7, 8.14, 12.07], [9.46, 6.28, 13.27], [7.7, 8.12, 14.47], [7.67, 5.59, 15.16], [9.67, 7.31, 15.94], [9.62, 4.76, 16.93], [7.7, 6.45, 17.75], [9.62, 8.17, 18.59], [9.62, 5.59, 19.51], [7.7, 7.3, 20.3], [7.69, 4.71, 21.2], [9.61, 6.44, 22.08], [7.69, 8.14, 22.89], [7.69, 5.58, 23.79], [9.61, 9.9, 2.76], [9.61, 12.46, 3.65], [11.54, 10.75, 4.49], [9.61, 9.03, 5.35], [9.61, 11.61, 6.24], [11.54, 9.9, 7.06], [11.54, 12.49, 7.93], [9.62, 10.76, 8.81], [11.54, 9.05, 9.7], [11.53, 11.59, 10.55], [9.57, 9.91, 11.4], [9.58, 12.46, 12.05], [11.54, 11.03, 13.26], [9.58, 12.44, 14.48], [9.58, 9.9, 15.14], [11.54, 11.57, 15.99], [11.54, 9.03, 16.84], [9.62, 10.74, 17.73], [11.54, 12.47, 18.61], [11.54, 9.88, 19.48], [9.61, 11.59, 20.29], [9.61, 9.01, 21.19], [11.54, 10.73, 22.06], [9.61, 12.43, 22.89], [9.61, 9.87, 23.78], [1.92, 3.93, 13.27]], "top_of_the_easiest_route_A": [[3.84, 0.48, 1.17], [3.84, 3.02, 1.84], [3.84, 3.0, 24.7], [3.84, 0.45, 25.37], [1.92, 2.21, 26.58], [5.77, 4.78, 1.17], [5.77, 7.32, 1.84], [5.77, 7.3, 24.7], [5.77, 4.75, 25.37], [3.84, 6.51, 26.58], [7.69, 9.08, 1.17], [7.69, 11.62, 1.84], [7.69, 11.59, 24.7], [7.69, 9.05, 25.37], [5.77, 10.81, 26.58], [9.61, 4.78, 1.17], [9.61, 7.32, 1.84], [9.61, 7.3, 24.7], [9.61, 4.75, 25.37], [7.69, 6.51, 26.58], [11.54, 9.08, 1.17], [11.54, 11.62, 1.84], [11.54, 11.59, 24.7], [11.54, 9.05, 25.37], [9.61, 10.81, 26.58], [1.92, 1.3, 2.76], [1.92, 3.85, 3.66], [3.84, 2.15, 4.48], [1.92, 0.43, 5.35], [1.92, 3.01, 6.24], [3.83, 1.3, 7.08], [3.83, 3.87, 7.93], [1.9, 2.14, 8.81], [3.81, 0.44, 9.71], [3.82, 2.98, 10.53], [2.84, 0.33, 12.18], [1.87, 3.67, 12.03], [3.94, 2.44, 13.28], [1.96, 3.97, 14.42], [3.84, 3.04, 16.01], [3.86, 0.44, 16.84], [1.94, 2.15, 17.72], [3.86, 3.88, 18.61], [3.85, 1.29, 19.48], [1.93, 3.01, 20.3], [1.93, 0.42, 21.19], [3.85, 2.14, 22.07], [1.93, 3.84, 22.88], [1.92, 1.28, 23.78], [3.84, 5.59, 2.76], [3.84, 8.15, 3.65], [5.76, 6.45, 4.46], [3.84, 4.73, 5.34], [3.84, 7.31, 6.25], [5.75, 5.59, 7.02], [5.74, 8.18, 7.94], [3.85, 6.44, 8.82], [5.75, 4.74, 9.61], [5.71, 7.3, 10.56], [3.83, 5.57, 11.38], [5.79, 6.38, 13.24], [3.98, 8.12, 14.24], [3.89, 5.65, 15.1], [5.78, 7.33, 16.03], [5.78, 4.78, 16.94], [3.86, 6.47, 17.71], [5.78, 8.18, 18.61], [5.78, 5.6, 19.52], [3.85, 7.31, 20.28], [3.86, 4.72, 21.21], [5.77, 6.44, 22.08], [3.85, 8.14, 22.88], [3.85, 5.58, 23.78], [5.76, 9.89, 2.76], [5.76, 12.45, 3.65], [7.69, 10.75, 4.46], [5.76, 9.03, 5.34], [5.76, 11.6, 6.26], [7.68, 9.9, 7.02], [7.69, 12.47, 7.92], [5.77, 10.74, 8.82], [7.67, 9.06, 9.61], [7.73, 11.62, 10.56], [5.75, 9.88, 11.4], [5.79, 12.46, 12.06], [7.68, 10.67, 13.27], [5.83, 12.48, 14.49], [5.77, 9.9, 15.1], [7.68, 11.63, 16.08], [7.7, 9.07, 16.93], [5.76, 10.74, 17.73], [7.7, 12.48, 18.63], [7.7, 9.9, 19.51], [5.78, 11.6, 20.28], [5.78, 9.02, 21.2], [7.7, 10.74, 22.08], [5.77, 12.43, 22.89], [5.77, 9.88, 23.78], [7.69, 5.6, 2.76], [7.68, 8.15, 3.65], [9.6, 6.45, 4.46], [7.68, 4.72, 5.33], [7.67, 7.31, 6.24], [9.59, 5.61, 7.04], [9.6, 8.17, 7.91], [7.66, 6.45, 8.79], [9.59, 4.77, 9.59], [9.59, 7.3, 10.5], [7.7, 5.59, 11.4], [7.63, 8.16, 12.05], [9.45, 6.58, 13.17], [7.7, 8.15, 14.47], [7.75, 5.61, 15.14], [9.65, 7.34, 16.02], [9.63, 4.75, 16.9], [7.72, 6.46, 17.74], [9.63, 8.19, 18.61], [9.62, 5.6, 19.5], [7.7, 7.31, 20.29], [7.7, 4.72, 21.21], [9.61, 6.44, 22.08], [7.7, 8.14, 22.89], [7.69, 5.58, 23.79], [9.61, 9.9, 2.75], [9.61, 12.46, 3.65], [11.53, 10.75, 4.46], [9.6, 9.03, 5.33], [9.61, 11.61, 6.24], [11.52, 9.89, 7.03], [11.53, 12.48, 7.95], [9.6, 10.74, 8.8], [11.52, 9.03, 9.64], [11.54, 11.55, 10.47], [9.61, 9.91, 11.41], [9.81, 12.61, 12.07], [11.58, 10.81, 13.25], [9.51, 12.37, 14.45], [9.61, 9.9, 15.11], [11.56, 11.6, 15.98], [11.56, 9.03, 16.93], [9.65, 10.76, 17.72], [11.55, 12.49, 18.57], [11.55, 9.9, 19.52], [9.63, 11.6, 20.29], [9.62, 9.02, 21.2], [11.54, 10.74, 22.08], [9.62, 12.44, 22.88], [9.62, 9.88, 23.78], [1.91, 1.26, 14.81]]}, "run_times": ["search for forms and paths on the learned potential PET-MAD, 24 runs (107 to 151 atoms): 2 to 3,518 s each on 8 vCPUs (AMD EPYC, Intel Xeon).", "search for forms and paths on the learned potential PET-MAD, 2 runs (149 to 151 atoms): 4,031 to 7,440 s each on 16 vCPUs (AMD EPYC, Intel Xeon).", "force constants on the learned potential PET-MAD, from which DFT's optimiser starts, 23 runs (149 to 151 atoms): 47 to 243 s each on 8 vCPUs (AMD EPYC, Intel Xeon).", "r²SCAN relaxations of forms, paths and saddles in the DFT code, 30 runs (149 to 151 atoms): 14 to 255 s each on one H100.", "r²SCAN single point, with a search for lower electronic states, in the DFT code, 28 runs (107 to 151 atoms): 42 to 92 s each on one H100.", "PBEsol stresses of the perfect crystal, for its lattice, in the DFT code (1 atoms): 5 s on 16 vCPUs (AMD EPYC).", "PBEsol single point, with a search for lower electronic states, in the DFT code, 8 runs (149 to 151 atoms): 24 to 29 s each on one H100.", "RPBE stresses of the perfect crystal, for its lattice, in the DFT code (1 atoms): 5 s on 16 vCPUs (AMD EPYC).", "RPBE single point, with a search for lower electronic states, in the DFT code, 8 runs (149 to 151 atoms): 25 to 36 s each on one H100.", "r²SCAN single point, with a search for lower electronic states, in the DFT code, 2 runs (108 to 150 atoms): 49 to 64 s each on one H200.", "PBEsol single point, with a search for lower electronic states, in the DFT code (150 atoms): 23 s on one H200.", "RPBE single point, with a search for lower electronic states, in the DFT code (150 atoms): 28 s on one H200.", "r²SCAN relaxations of forms, paths and saddles in the DFT code, 5 runs (107 to 108 atoms): 412 to 1,218 s each on 8 vCPUs (AMD EPYC 9755).", "PBEsol single point, with a search for lower electronic states, in the DFT code, 5 runs (107 to 108 atoms): 208 to 296 s each on 8 vCPUs (AMD EPYC, AMD EPYC 9755).", "RPBE single point, with a search for lower electronic states, in the DFT code, 5 runs (107 to 108 atoms): 258 to 672 s each on 8 vCPUs (AMD EPYC, AMD EPYC 9755)."]}